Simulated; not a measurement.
{"material": "amorphous Si₂N₂O", "defect": "interstitial Ni", "method": "These results are calculated by density functional theory, in the hybrid HSE06 unless a key names another functional. The film is modelled by 6 periodic cells, with no surface, which were chosen from 32 for a low energy, a wide gap and few dangling bonds. First the learned potential PET-MAD-S 1.6 quenched 1 from the melt at about 60 K/ps, with springs to keep hot anions from pairing; learned NEP potentials quenched 5 from the melt at about 4 K/ps and a chosen density, with springs against gas molecules, and the learned PET-MAD-S 1.6 annealed those. r²SCAN then aged each by keeping whichever of over 100 local disturbances lowered it, and r²SCAN+rVV10 relaxed it to zero stress. Plain r²SCAN then relaxed its atoms once more. Each site is a random hollow of a cell. The film only relaxes about the defect, and isn't melted or annealed with it, so an impurity that was there during growth may be bonded otherwise. The search can move the defect by a bond or more, and to another place at each charge. Our plane-wave PAW DFT code relaxed each charge at fixed volume and spin, first in r²SCAN (500 eV) from distorted starts and from the neighbouring charges' structures, and then in HSE06 (450 eV) from the best of those, at the k-point (¼, ¼, ¼), with Γ too for the band edges. Spin–orbit coupling and zero-point motion are left out. Charged cells have Kumagai and Oba's correction, and vertical levels that of Gake et al., both in our own code, with the film's dielectric constants from perturbation theory in r²SCAN, at Γ in one to three of its cells.", "known_error": "In our tests, mostly on vacancies, H and main-group guests in oxides and nitrides, a site's thermodynamic level in HSE06 moved by 0.05 eV in VASP at the same structures (root mean square), by 0.2 in a cell four times as large, and by 0.2 with 60% more starts, which moved a mean of six sites by 0.1. Most hardly moved, and a few by 1 eV or more. Those starts moved HSE06's vertical levels by 0.4 eV, and formation energies in both HSE06 and r²SCAN by 0.2, apart from two sites in Si₃N₄. Where we compared them, HSE06's gaps of such cells lay from about 1.5 eV under measured ones (SiO₂ and AlN) to about 1 over (Nb₂O₅), so whether a level near an edge is in a real film's gap isn't settled.", "check_against_measurements": "We found no measured level of an identified defect in an amorphous nitride. In HSE06, eleven vertical levels in amorphous oxides were 0.9 eV from measured absorption, photoemission and detrapping energies (root mean square), which misses our bar of 0.6, though an absorption also has the attraction that these leave out. The error in a change was 1.2 eV, against 2.1 for predicting none. HSE06's thermodynamic levels in two silicate glasses failed against redox potentials in melts: under 80% of pairs were in order, and changes were worse than predicting none. A melt compensates each charge and these cells don't, and the errors follow the defect's charge, by about 1 eV for each unit.", "definitions": "A level is the Fermi level at which two relaxed charges are equal in energy, whatever barrier lies between them. A vertical level keeps the atoms of its first charge, and has no attraction between electron and hole. Each method's edges are its own highest filled and lowest empty levels of the same cell with nothing added. They can be tail states, and they and the film's own traps can lie on the miscoordinated atoms that a fast quench leaves. U is the level at which a charge gains an electron less that at which it loses one. It is given only at sites where every carrier is on or beside the defect, and the spin on the Ni changes in both steps with no bond between anions made or broken, so its mean needn't be the difference of the mean levels. A carrier counts as spread if under about half of it lies in a sphere of 15 atoms' volume. So small a cell can't hold a shallow, hydrogen-like state. A state with no unpaired electron is spin-restricted. Each method has its own state of each charge, which is the lowest that it found, except that one with a spread carrier has to be 0.7 eV lower to count, and one with a carrier trapped elsewhere 0.5 eV. Charges that weren't tried can be lower, as the film itself can trap further carriers. A bond is any contact within 0.45 Å of the covalent radii's sum that no third atom bridges at over 80°. Formation energies have the Fermi level at the method's own valence edge, and exchange atoms with fcc Ni. They leave out what the glass itself gained, where undoing the defect shows a gain. If the Ni held all the change, its formal valence would be the charge. An atom's spin or share is that in its Voronoi cell.", "charges_tried": ["+2", "+1", "0"], "charges_left_out_as_too_large_for_the_cell": ["+4", "+3"], "site": "6 of 6", "place_angstrom": [6.57, 4.52, 1.46], "the_host_cells_atoms_by_number_of_bonds_in_r2scan": {"N": {"3": 44}, "O": {"2": 20, "3": 2}, "Si": {"4": 42, "5": 2}}, "structure_before_relaxing_made_from_the_r2scan_host": {"lattice_angstrom": [[10.602, 0.083, -0.054], [0.084, 11.062, -0.032], [-0.054, -0.032, 10.816]], "positions_angstrom": {"N1": [1.18, 4.73, 6.43], "N2": [1.58, 5.72, 3.87], "N3": [7.95, 3.45, 2.6], "N4": [6.39, 2.63, 0.89], "N5": [0.71, 10.54, 4.69], "N6": [7.68, 6.04, 6.36], "N7": [5.09, 1.87, 3.32], "N8": [0.5, 0.35, 10.41], "N9": [1.75, 10.67, 7.6], "N10": [3.73, 3.99, 5.15], "N11": [10.57, 3.55, 3.62], "N12": [10.17, 7.51, 6.52], "N13": [0.47, 1.92, 6.33], "N14": [1.13, 6.64, 10.46], "N15": [5.77, 1.3, 9.47], "N16": [9.42, 2.08, 1.14], "N17": [5.32, 9.5, 9.59], "N18": [10.58, 5.58, 1.64], "N19": [3.13, 9.51, 5.32], "N20": [6.38, 7.42, 2.72], "N21": [7.07, 0.59, 7.64], "N22": [2.62, 10.17, 10.61], "N23": [6.09, 7.38, 8.45], "N24": [8.04, 8.15, 4.47], "N25": [5.72, 9.97, 3.44], "N26": [0.22, 8.9, 9.09], "N27": [7.38, 8.5, 0.16], "N28": [8.34, 10.9, 10.56], "N29": [8.08, 9.09, 7.98], "N30": [3.73, 8.57, 7.42], "N31": [8.54, 4.3, 10.58], "N32": [3.04, 10.73, 2.77], "N33": [9.77, 10.49, 6.89], "N34": [2.86, 6.34, 1.61], "N35": [1.71, 4.02, 0.22], "N36": [4.87, 0.29, 1.04], "N37": [4.46, 8.61, 1.33], "N38": [9.27, 6.07, 4.09], "N39": [8.59, 10.11, 2.65], "N40": [3.58, 7.42, 9.87], "N41": [3.68, 2.65, 10.72], "N42": [8.71, 1.93, 9.42], "N43": [9.44, 1.37, 3.97], "N44": [8.12, 6.32, 1.61], "O45": [0.46, 10.69, 2.09], "O46": [4.87, 2.58, 7.28], "O47": [5.35, 7.4, 5.78], "O48": [2.03, 2.79, 8.4], "O49": [5.41, 4.29, 3.02], "O50": [7.57, 10.56, 5.29], "O51": [3.0, 5.02, 9.05], "O52": [4.33, 0.14, 7.2], "O53": [5.16, 5.25, 7.16], "O54": [7.67, 3.92, 7.96], "O55": [6.46, 3.69, 5.6], "O56": [5.51, 6.3, 0.45], "O57": [1.63, 7.01, 8.02], "O58": [2.65, 6.65, 5.86], "O59": [9.03, 3.58, 5.77], "O60": [1.61, 8.43, 3.27], "O61": [1.81, 1.58, 1.53], "O62": [2.93, 3.52, 2.62], "O63": [3.9, 7.56, 3.81], "O64": [10.26, 3.92, 8.35], "O65": [10.0, 8.79, 0.72], "O66": [9.3, 6.73, 10.06], "Si67": [0.99, 6.46, 6.71], "Si68": [0.83, 3.27, 7.41], "Si69": [1.46, 5.56, 0.87], "Si70": [4.6, 0.22, 2.77], "Si71": [0.49, 0.11, 6.39], "Si72": [4.19, 3.35, 3.59], "Si73": [10.58, 5.25, 3.33], "Si74": [7.97, 6.9, 3.22], "Si75": [5.02, 3.87, 6.34], "Si76": [5.09, 8.48, 2.91], "Si77": [1.33, 10.3, 9.33], "Si78": [4.08, 7.1, 0.64], "Si79": [2.56, 2.9, 1.18], "Si80": [10.09, 2.6, 5.0], "Si81": [8.82, 3.58, 9.04], "Si82": [7.42, 0.81, 9.34], "Si83": [8.55, 9.61, 0.88], "Si84": [2.66, 3.58, 9.68], "Si85": [7.76, 4.31, 6.38], "Si86": [2.15, 9.88, 3.95], "Si87": [10.47, 7.86, 10.28], "Si88": [4.6, 8.18, 8.77], "Si89": [8.03, 3.11, 0.84], "Si90": [3.24, 10.12, 6.94], "Si91": [9.8, 8.94, 7.67], "Si92": [5.43, 1.14, 7.81], "Si93": [4.38, 9.95, 0.17], "Si94": [2.38, 5.04, 5.22], "Si95": [8.05, 10.49, 6.83], "Si96": [1.72, 11.09, 1.07], "Si97": [9.41, 2.57, 2.75], "Si98": [3.81, 7.97, 5.78], "Si99": [6.9, 8.67, 9.28], "Si100": [6.31, 2.99, 2.57], "Si101": [2.34, 6.48, 9.31], "Si102": [8.84, 7.02, 5.48], "Si103": [10.1, 10.91, 3.35], "Si104": [6.14, 6.57, 6.96], "Si105": [2.43, 7.05, 3.11], "Si106": [5.16, 1.74, 0.12], "Si107": [7.42, 9.69, 3.92], "Si108": [9.22, 5.72, 0.52], "Si109": [6.75, 7.16, 1.07], "Si110": [9.57, 1.02, 10.62], "Ni111": [6.57, 4.52, 1.46]}}, "gap_in_hse06_ev": 4.62, "gap_in_r2scan_ev": 3.67, "levels": [{"charges": "+2/+1", "above_valence_edge_in_hse06_ev": 0.72, "below_conduction_edge_in_hse06_ev": 3.9, "above_valence_edge_in_r2scan_ev": 0.2}, {"charges": "+1/0", "above_valence_edge_in_hse06_ev": 2.89, "below_conduction_edge_in_hse06_ev": 1.73, "above_valence_edge_in_r2scan_ev": 2.13, "notes_on_hse06": ["Here a carrier lies mainly on the film's atoms beyond the defect's first neighbours at charge 0, in a trap that the film has anyway or that the defect made."]}], "vertical_levels": [{"from_charge": "+2", "to_charge": "+1", "above_valence_edge_in_hse06_ev": 2.14, "below_conduction_edge_in_hse06_ev": 2.48}, {"from_charge": "+1", "to_charge": "+2", "above_valence_edge_in_hse06_ev": -0.35, "below_conduction_edge_in_hse06_ev": 4.97, "notes_on_hse06": ["Here it lies within the valence band."]}], "states_in_hse06": [{"charge": "+2", "unpaired_electrons": 2, "carriers": "on or beside the defect", "lowest_of_the_charges_tried_at_fermi_levels": "below 0.72 eV", "formation_energy_in_r2scan_ev": -0.03, "correction_included_in_hse06_ev": 1.44, "bonds_of_the_added_Ni": "N at 1.95, O at 2.01, N at 2.11, N at 2.32 Å", "atoms_with_most_spin": [{"atom": "Ni111", "spin": 1.66}], "other_minima": [{"uncorrected_energy_over_this_in_hse06_ev": 0.1, "unpaired_electrons": 2}, {"uncorrected_energy_over_this_in_hse06_ev": 0.1, "unpaired_electrons": 0}], "unpaired_electrons_tried_in_either_method": [0, 2], "starts": {"HSE06": 3, "r²SCAN": 19}, "largest_force_ev_per_angstrom": 0.025, "relaxed_positions_of_atoms_that_moved_over_0.15_angstrom": {"N4": [6.42, 2.48, 0.83], "N24": [8.14, 8.31, 4.54], "N42": [8.53, 2.05, 9.65], "O49": [5.51, 4.2, 2.94], "Si74": [8.16, 7.28, 3.17], "Si89": [8.07, 2.97, 0.64], "Si100": [6.3, 2.78, 2.47], "Ni111": [7.27, 5.13, 3.18]}}, {"charge": "+1", "unpaired_electrons": 1, "carriers": "on or beside the defect", "lowest_of_the_charges_tried_at_fermi_levels": "above 0.72 eV and below 2.89 eV", "formation_energy_in_r2scan_ev": 0.16, "correction_included_in_hse06_ev": 0.44, "bonds_of_the_added_Ni": "O at 1.95, N at 2.02, N at 2.07, N at 2.17 Å", "atoms_with_most_spin": [{"atom": "Ni111", "spin": 0.92}], "other_minima": [{"uncorrected_energy_over_this_in_hse06_ev": 0.09, "unpaired_electrons": 1}], "unpaired_electrons_tried_in_either_method": [1, 3], "starts": {"HSE06": 4, "r²SCAN": 15}, "largest_force_ev_per_angstrom": 0.014, "relaxed_positions_of_atoms_that_moved_over_0.15_angstrom": {"N4": [6.36, 2.48, 0.86], "N8": [0.33, 0.67, 9.85], "N15": [5.65, 1.19, 9.45], "N22": [2.49, 10.2, 10.69], "N38": [9.4, 6.21, 4.11], "N42": [8.37, 2.13, 9.7], "O49": [5.35, 4.12, 2.96], "O61": [1.72, 1.5, 1.39], "O62": [2.88, 3.34, 2.66], "Si74": [8.08, 7.02, 3.26], "Si89": [8.02, 2.98, 0.64], "Si96": [1.97, 10.97, 1.41], "Si100": [6.27, 2.78, 2.52], "Ni111": [6.9, 5.27, 2.66]}}, {"charge": "0", "unpaired_electrons": 2, "carriers": "some trapped elsewhere in the film", "lowest_of_the_charges_tried_at_fermi_levels": "above 2.89 eV", "formation_energy_in_r2scan_ev": 2.29, "bonds_of_the_added_Ni": "O at 1.96, N at 2.02, N at 2.08, N at 2.17 Å", "atoms_with_most_spin": [{"atom": "Ni111", "spin": 0.92}, {"atom": "Si67", "spin": 0.57, "from_the_added_atom_angstrom": 6.1, "bonds": "O at 1.59, N at 1.75, N at 1.86 Å"}], "other_minima": [{"uncorrected_energy_over_this_in_hse06_ev": 0.13, "unpaired_electrons": 2}, {"uncorrected_energy_over_this_in_hse06_ev": 0.59, "unpaired_electrons": 2, "carriers": "on or beside the defect"}], "unpaired_electrons_tried_in_either_method": [0, 2], "starts": {"HSE06": 3, "r²SCAN": 15}, "largest_force_ev_per_angstrom": 0.024, "relaxed_positions_of_atoms_that_moved_over_0.15_angstrom": {"N8": [0.33, 0.67, 9.85], "N12": [9.91, 7.54, 6.77], "N15": [5.65, 1.16, 9.47], "N21": [7.1, 0.75, 7.65], "N22": [2.48, 10.2, 10.69], "N29": [8.0, 9.26, 8.05], "N38": [9.43, 6.26, 4.13], "N42": [8.37, 2.14, 9.72], "O47": [5.5, 7.53, 5.79], "O49": [5.36, 4.12, 3.0], "O58": [3.15, 6.45, 5.84], "O61": [1.75, 1.51, 1.38], "O62": [2.9, 3.34, 2.65], "Si67": [0.75, 6.5, 6.64], "Si72": [4.14, 3.22, 3.66], "Si74": [8.11, 7.04, 3.25], "Si77": [1.25, 10.42, 9.31], "Si89": [8.03, 2.99, 0.65], "Si96": [1.98, 10.98, 1.42], "Si100": [6.27, 2.79, 2.53], "Ni111": [6.91, 5.28, 2.69]}}]}